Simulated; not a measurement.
{"formula": "K3TaF8", "space_group": "P6_3mc", "property": "band gap", "method": {"name": "HSE06, without phonons or spin–orbit coupling, but for the values that name the coupling", "program": "dft", "known_error": "We have no test on such crystals, and in our tests on other compounds of early transition metals HSE06 was usually wider than the measured gap, mostly an edge of absorption, by 0.4 to 1.0 eV."}, "notes": ["The change that spin–orbit coupling makes to the gap is from HSE06 made self-consistent with it."], "structure": {"cell": {"a": 8.227, "c": 6.242}, "sites": [["K", "6c", 0.1542, 0.8458, 0], ["Ta", "2b", "1/3", "2/3", 0.4953], ["F", "2a", 0, 0, 0.258], ["F", "2b", "1/3", "2/3", 0.8099], ["F", "6c", 0.2008, 0.7992, 0.5733], ["F", "6c", 0.438, 0.562, 0.2889]], "relaxed_in": "r²SCAN", "starting_structure": "a measured one from the Crystallography Open Database"}, "values": {"band_gap_eV": 5.89, "gap_type": "direct", "valence_top_at": "Γ", "conduction_bottom_at": "Γ", "least_direct_gap_eV": 5.89, "band_gap_with_spin_orbit_eV": 5.83, "least_direct_gap_with_spin_orbit_eV": 5.83}, "ground_state": {"method": "r²SCAN", "program": "dft", "energy_above_hull_meV_per_atom": 0, "band_gap_eV": 4.4, "band_gap_with_spin_orbit_eV": 4.33, "magnetic_order": "none"}, "run_times": {"this_property": ["HSE06 single point with band energies, 2 runs (24 atoms): 22 s (12 k-points, bands at 1 k-point) and 41 s (3×3×3 k-mesh, bands at 4 k-points) on 16 vCPUs (AMD EPYC).", "HSE06+SOC single point with band energies (24 atoms, 12 k-points, bands at 1 k-point): 1.7 min on 32 vCPUs (AMD EPYC).", "Together these used 72 vCPU-minutes."]}}